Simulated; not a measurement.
{"formula": "CsMnO2", "space_group": "C2/c", "property": "effective masses", "method": {"name": "r²SCAN+U without spin–orbit coupling or phonons, as the bare bands' conductivity masses, averaged over each edge's carriers at 300 K", "program": "The DFT code and BoltzTraP2 26.3.1"}, "notes": ["A carrier's mass is the harmonic mean over directions.", "The distance to the next band is the least at one k-point, among the states within 0.1 eV of the edge.", "The moments are held in their order, which a real crystal may have lost at 300 K. Another order, even of nearly the same energy, can halve or double a heavy mass.", "These masses can depend strongly on the U, and with the same U two codes differed by a quarter in one of our tests. Real carriers in such a crystal may hop as small polarons, which are left out.", "The remaining notes are on the crystal's structure and ground state.", "In our tests on oxides, the gap in r²SCAN with a U missed measured ones by 0.5 eV on average, and was about as often too wide as too narrow.", "r²SCAN+U can choose the wrong magnetic order, or give one to a crystal that really has none."], "caution": "Some of these results are doubtful; see the notes after them.", "values": {"electron_mass_mₑ": 0.91, "electron_masses_by_direction_mₑ": {"along b": 0.81, "at 12° from [101]": 0.89, "at 24° from [10−1]": 1.1}, "electron_density_of_states_mass_mₑ": 0.86, "effective_density_of_conduction_states_at_300_K_per_cm3": 2e+19, "distance_to_the_next_conduction_band_of_its_spin_eV": 0.26, "hole_mass_mₑ": 5.9, "hole_masses_by_direction_mₑ": {"along c": 2.4, "normal to the bc plane": 22, "along b": 28}, "hole_density_of_states_mass_mₑ": 7.6, "effective_density_of_valence_states_at_300_K_per_cm3": 5.3e+20, "distance_to_the_next_valence_band_of_its_spin_eV": 0.0}, "structure": {"cell": {"a": 6.773, "b": 10.038, "c": 5.56, "beta": 93.77}, "sites": [["Cs", "4e", 0, 0.1499, 0.25], ["Mn", "4e", 0, 0.5017, 0.25], ["O", "8f", 0.185, 0.4786, 0.0155]], "relaxed_in": "r²SCAN+U (U = 1.7 eV on Mn)", "starting_structure": "a calculated one from the Open Quantum Materials Database"}, "ground_state": {"method": "r²SCAN+U", "program": "dft", "energy_above_hull_meV_per_atom": 59, "magnetic_order": "antiferromagnetic"}, "notes_on_the_results": {"notes": ["The magnetic cell is twice as large as the crystal's primitive cell. That folds the bands, so the next band can be the same one, brought from another wavevector.", "The remaining notes are on the crystal's structure and ground state.", "The crystal lies 59 meV per atom above another structure of this formula, one built by analogy with a form of RbMnO₂, in space group P-1."], "on_the_method": {"known_error": "We have no test on magnets or on bands as narrow as its holes', whose masses depend strongly on the functional and the U, and whose real carriers often hop as small polarons."}}, "run_times": {"this_property": ["r²SCAN+U single point with band energies, 5 runs (16 atoms, 108 k-points, spin-polarised): from 21 s (bands at 52 k-points) to 88 s (bands at 320 k-points) on 16 vCPUs (Intel Xeon), summing to 4.4 min.", "BoltzTraP2, band interpolation and Boltzmann transport (16 atoms, 16 bands, 423 irreducible k-points): 7 s on 4 vCPUs (AMD EPYC).", "Together these used 71 vCPU-minutes."]}}